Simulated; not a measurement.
{"formula": "TlCuZrS3", "space_group": "Cmcm", "property": "lattice thermal conductivity", "of": {"temperature_K": 300}, "method": {"name": "the phonons' Boltzmann equation with three-phonon, four-phonon and isotope scattering, and wave-like tunnelling between branches, on forces from r²SCAN", "program": "The DFT code, phono3py 4.13 and FourPhonon 1.3, with our own scripts for the force constants", "known_error": "In our test of r²SCAN near 300 K on 7 crystals with such strongly damped phonons, it was typically a factor of 1.4 from the measured value, and mostly too low."}, "notes": ["The crystal is taken as perfectly ordered, and any mixing of its elements on one kind of site, as in a solid solution, would usually lower the conductivity, and greatly if their masses differ widely.", "The conductivity is a mean over directions, for the perfect lattice as it is at 0 K, whether or not that survives to this temperature.", "The force constants were fitted to the forces in 118 randomly displaced supercells, with Born charges found by perturbation theory with r²SCAN.", "The strongest bonds set the cubic forces' share, which says little of a loosely held atom.", "The carriers' medians are weighted by the heat that each mode carries, and that of the free path needn't be the product of the other two. These medians follow whichever modes still carry the heat, so more scattering can raise them.", "The carriers' speed along a direction is only its part that way, and the figures that name no direction are of the mean.", "Branches are counted from the lowest at each wavevector.", "The phonons' mesh has 750 wavevectors, and a listed mode's share of the heat is that of all its equivalent wavevectors together. The modes nearest Γ also stand for the longer waves that the mesh misses, so their shares, and those of the lowest frequencies, depend on the mesh. The four-phonon rates are sampled at random, so the lifetime and share of a mode that is scattered mostly that way can be far off.", "Tunnelling between branches is in the conductivity, and is left out of the shares of the heat and of the medians.", "Wavevectors q are in the reciprocal axes of the conventional cell.", "The vibrations are calculated without spin–orbit coupling, which can shift them with such heavy atoms.", "The remaining notes are on the crystal's structure and ground state.", "r²SCAN puts Cu's and Ag's filled d levels too high, so such a compound's gap is typically 0.6 to 1.1 eV too narrow, and can close."], "caution": "Some of these results are doubtful; see the notes after them.", "values": {"conductivity_W_per_m_K": 1.7, "conductivity_by_axis_W_per_m_K": {"a": 2.5, "b": 0.44, "c": 2.0}, "isotopically_pure_conductivity_W_per_m_K": 1.7, "conductivity_in_100_nm_grains_W_per_m_K": 1.5, "conductivity_by_axis_within_one_100_nm_grain_W_per_m_K": {"a": 2.4, "b": 0.31, "c": 1.9}, "frequency_below_which_heat_is_carried_in_100_nm_grains_cm-1": {"50%": 101, "90%": 198}, "percent_of_heat_by_the_lowest_three_branches_in_100_nm_grains": 11, "lattice_thermal_diffusivity_mm2_per_s": 0.94, "isochoric_heat_capacity_MJ_per_m3_K": 1.77, "heat_carriers": {"median_free_path_nm": 5.1, "median_speed_km_per_s": 2.7, "median_lifetime_ps": 2.1, "percent_of_heat_capacity_that_carries_half_the_heat": 5.1}, "heat_carriers_along_the_best_direction": {"median_speed_km_per_s": 2.8, "median_lifetime_ps": 2.1, "percent_of_heat_capacity_that_carries_half_the_heat": 3.0}, "heat_carriers_along_the_worst_direction": {"median_speed_km_per_s": 1.4, "median_lifetime_ps": 25, "percent_of_heat_capacity_that_carries_half_the_heat": 0.05}, "frequency_below_which_heat_is_carried_cm-1": {"50%": 97, "90%": 185}, "percent_of_heat_by_frequency_cm-1": {"0 to 25": 13, "25 to 50": 7, "50 to 75": 11, "75 to 100": 22, "100 to 125": 18, "125 to 150": 8, "150 to 175": 10, "175 to 200": 3, "200 to 225": 2, "225 to 250": 3, "over 250": 4}, "percent_of_heat_by_branch": {"1": 4, "2": 7, "3": 5, "4": 1, "5": 1, "6": 1, "7 to 36": 81}, "modes_that_carry_the_most_heat": [{"branch": 3, "at": "q = (0, 1/5, 0)", "equivalent_wavevectors": 2, "frequency_cm-1": 14, "speed_km_per_s": 3.0, "lifetime_ps": 71, "percent_of_heat": 2.6}, {"branch": 2, "at": "q = (1/15, 1/5, 0)", "equivalent_wavevectors": 4, "frequency_cm-1": 15, "speed_km_per_s": 1.8, "lifetime_ps": 42, "percent_of_heat": 1.2}, {"branch": 2, "at": "q = (0, 0, 1/5)", "equivalent_wavevectors": 2, "frequency_cm-1": 15, "speed_km_per_s": 1.9, "lifetime_ps": 44, "percent_of_heat": 1.1}, {"branch": 1, "at": "q = (1/15, 1/5, 1/5)", "equivalent_wavevectors": 8, "frequency_cm-1": 18, "speed_km_per_s": 1.5, "lifetime_ps": 20, "percent_of_heat": 0.8}, {"branch": 2, "at": "q = (1/15, 0, 0)", "equivalent_wavevectors": 2, "frequency_cm-1": 13, "speed_km_per_s": 1.8, "lifetime_ps": 34, "percent_of_heat": 0.6}, {"branch": 2, "at": "q = (0, 1/5, 1/5)", "equivalent_wavevectors": 4, "frequency_cm-1": 17, "speed_km_per_s": 1.8, "lifetime_ps": 20, "percent_of_heat": 0.6}, {"branch": 8, "at": "q = (0, 2/5, 1/5)", "equivalent_wavevectors": 4, "frequency_cm-1": 53, "speed_km_per_s": 4.6, "lifetime_ps": 4.2, "percent_of_heat": 0.6}, {"branch": 2, "at": "q = (1/15, 2/5, 0)", "equivalent_wavevectors": 4, "frequency_cm-1": 22, "speed_km_per_s": 1.6, "lifetime_ps": 31, "percent_of_heat": 0.6}], "heat_capacity_weighted_anharmonic_linewidth_percent_of_frequency": 5.2, "that_linewidth_without_four_phonon_scattering_percent": 2.8, "cubic_forces_at_classical_thermal_displacements_percent_of_harmonic": 22, "four_phonon_percent_of_heat_carrying_phonons_scattering": 19, "tunnelling_percent_of_conductivity": 11}, "structure": {"cell": {"a": 3.732, "b": 14.228, "c": 9.809}, "sites": [["Tl", "4c", 0, 0.2567, 0.25], ["Cu", "4c", 0, 0.5375, 0.25], ["Zr", "4a", 0, 0, 0], ["S", "4c", 0, 0.9394, 0.25], ["S", "8f", 0, 0.3787, 0.5519]], "relaxed_in": "r²SCAN", "starting_structure": "a calculated one from the Materials Project"}, "ground_state": {"method": "r²SCAN", "program": "dft", "energy_above_hull_meV_per_atom": 0, "magnetic_order": "none"}, "notes_on_the_results": {"notes": ["The conductivity would be 31% higher without four-phonon scattering, and 2% lower in the relaxation-time approximation.", "Our own correction for the longest sound waves, which phono3py's mesh samples poorly, gives 3% of the conductivity.", "The grains' walls are taken to scatter every phonon. The conductivity in grains includes 0.19 W/(m K) of tunnelling, which was calculated again with the walls' scattering added to the modes' widths. The values by axis within one grain include tunnelling.", "Tunnelling isn't calculated again for the mean values without four-phonon scattering and with one isotope of each element, but is held at 0.19 W/(m K).", "By the fitted force constants, the lowest optical mode at Γ is 29 cm⁻¹, moving the atoms mostly along a, with 99% of its kinetic energy on Tl; and the lowest mode of the waves that double the cell, at q = (1/2, 1/2, 0), is 21 cm⁻¹, moving the atoms mostly along c, with 100% of its kinetic energy on Tl. Under 40 cm⁻¹ the fit can be off by tens of cm⁻¹, and can hide a weak instability. A mode can be low because its atoms are heavy, so these shares needn't show which atom is held most loosely.", "At 300 K its phonons are strongly damped. Heat then also shifts their frequencies, which is left out, and can change the value by a third or more.", "A separate calculation of its harmonic spectrum, by frozen waves, found no imaginary mode at its own wavevectors."]}, "run_times": {"this_property": ["Drawing of randomly displaced supercells: 2 s on 4 vCPUs (AMD EPYC).", "r²SCAN single point, 104 runs: from 8 s (36 atoms, 10 k-points) to 55 s (60 atoms, 24 k-points) on 16 vCPUs, summing to 29 min.", "r²SCAN single point, 18 runs: from 24 s (36 atoms, 2×2×2 k-mesh) to 35 s (48 atoms, 5 k-points) on 4 vCPUs (AMD EPYC), summing to 9.0 min.", "r²SCAN DFPT permittivity and Born charges with their ground state (12 atoms, 120 k-points, 810-point k-mesh for the density and further k-points of its own for the field's response): 2.0 min on 16 vCPUs (AMD EPYC).", "phono3py and FourPhonon, phonon Boltzmann transport with three-phonon scattering and randomly sampled four-phonon processes, after a fit of force constants to given forces (12 atoms, 750 three-phonon q-points): 4.3 min on 16 vCPUs (AMD EPYC).", "Together these used 10 vCPU-hours."]}}